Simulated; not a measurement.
{"formula": "SmOCl", "space_group": "P4/nmm", "property": "elastic stiffness", "method": {"name": "r²SCAN, from the stresses under strains of about 1% with the atoms relaxed, at 0 K", "program": "our DFT code", "known_error": "In our tests of r²SCAN on semiconductors and insulators without moments, the bulk modulus was typically 6% from the measured one (167 crystals), and the shear modulus 4%, mostly too high (57)."}, "notes": ["The constants are the independent ones, in Voigt's notation, with x along a and y in the plane of a and b.", "The first three moduli are a polycrystal's, as Hill's means of Reuss's and Voigt's bounds, and they give the sound speeds and the Debye temperature. The hydrostatic bulk modulus is a single crystal's, in the limit of zero pressure. The minimum conductivity is Cahill's estimate of what vibrations alone would carry in the same solid fully disordered, at high temperature, and isn't the crystal's.", "An elastically stable crystal can still have unstable vibrations.", "With 4f held in the core, any softening from those electrons' order or their response to a strain is left out. In our tests on 19 such crystals of trivalent lanthanides, eight of them elements, the bulk modulus was typically 4% from the measured one.", "The remaining notes are on the crystal's structure and ground state.", "Sm is calculated as trivalent, with its 4f electrons held in the core, so their moment and levels are left out. Its PAW file is pslibrary's, regenerated with an added f projector that was set by agreement with VASP.", "Sm's empty 4f level may really lie below the conduction band, and narrow the gap.", "The gap in r²SCAN is usually too narrow, unless a real 4f level lies inside it."], "caution": "The crystal's structure or ground state is in some doubt; see the notes after the results.", "structure": {"origin_choice": 2, "cell": {"a": 3.985, "c": 6.743}, "sites": [["Sm", "2c", 0.25, 0.25, 0.1719], ["O", "2a", 0.75, 0.25, 0], ["Cl", "2c", 0.25, 0.25, 0.6285]], "relaxed_in": "r²SCAN", "starting_structure": "a measured one from the Crystallography Open Database"}, "values": {"bulk_modulus_GPa": 85.7, "shear_modulus_GPa": 41.0, "young_modulus_GPa": 106, "poisson_ratio": 0.29, "elastically_stable": true, "elastic_constants_GPa": {"C11": 164, "C12": 55.0, "C13": 63.4, "C33": 98.9, "C44": 34.9, "C66": 65.8}, "density_g_per_cm3": 6.26, "hydrostatic_bulk_modulus_GPa": 83.5, "bulk_modulus_bounds_GPa": [83.5, 87.9], "shear_modulus_bounds_GPa": [38.5, 43.5], "universal_anisotropy_index": 0.69, "bulk_over_shear_modulus": 2.09, "young_moduli_along_x_y_z_GPa": [122, 122, 62.2], "linear_compressibilities_along_x_y_z_per_TPa": [2.6, 2.6, 6.77], "longitudinal_sound_speed_km_per_s": 4.74, "transverse_sound_speed_km_per_s": 2.56, "mean_sound_speed_km_per_s": 2.86, "debye_temperature_K": 325, "minimum_lattice_thermal_conductivity_W_per_m_K": 0.8}, "ground_state": {"method": "r²SCAN", "program": "our DFT code", "energy_above_hull_meV_per_atom": 0, "magnetic_order_without_4f_moments": "none"}, "notes_on_the_results": {"notes": ["The remaining notes are on the crystal's structure and ground state.", "Only estimates put some other structures of this formula higher, so one may still be lower. They rest partly on a stored DFT result in VASP's r²SCAN, shifted by a fit to the scale of our DFT code's r²SCAN, and partly on a structure that a learned potential relaxed, and DFT didn't."]}, "run_times": {"this_property": ["Our DFT code, r²SCAN relaxation in a fixed cell for the elastic constants, 5 runs (6 atoms, 150 k-points): from 5 s (1 step) to 18 s (5 steps) on 4 vCPUs (AMD EPYC), summing to 69 s."]}}